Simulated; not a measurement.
{"formula": "CuH", "space_group": "P6_3mc", "property": "relaxed structure and ground state", "method": {"name": "r²SCAN0", "program": "dft", "in_general": "The crystal is relaxed with density functional theory in a plane-wave PAW code, using r²SCAN0, a hybrid of r²SCAN with a quarter of exact exchange, with spin. DFT starts from a learned potential's guess (PET-MAD or PET-OMat) where that lies near the starting structure, and from the starting structure too where the guess goes far. A few collinear magnetic orders are tried wherever a moment survives, and the relaxation keeps the starting symmetry unless such an order lowers it. All this is at 0 K, for perfectly ordered crystals, without zero-point energy, spin–orbit coupling, a Hubbard U or long-range dispersion forces. Here r²SCAN relaxes each crystal first and searches its magnetic orders. r²SCAN0 then relaxes it again on a coarser k-mesh, and its energy is corrected to the usual mesh by the change that r²SCAN shows between the two. In HSE06, where we tested it, that leaves an error of about 2 meV per atom in an insulator, and up to 20 in a metal. Where both functionals give a crystal no moments and a gap of over 0.15 eV, and r²SCAN shows that the coarser mesh displaces its structure, that is corrected in the same way."}, "structure": {"cell": {"a": 2.848, "c": 4.547}, "sites": [["Cu", "2b", "1/3", "2/3", 0], ["H", "2b", "1/3", "2/3", 0.3821]], "relaxed_in": "r²SCAN0", "starting_structure": "a measured one from the Crystallography Open Database", "before_relaxation": {"space_group": "P6_3mc", "cell": {"a": 2.893, "c": 4.614}, "sites": [["Cu", "2b", "1/3", "2/3", 0], ["H", "2b", "1/3", "2/3", 0.385]]}}, "values": {"volume_Å3_per_atom": 7.99, "density_g_per_cm3": 6.71, "formation_energy_eV_per_atom": 0.021, "band_gap_eV": 2.38, "least_direct_gap_eV": 3.32, "magnetic_order": "none"}, "measured": ["Measured at an unlisted temperature: a = 2.893 Å and c = 4.614 Å (Wyckoff, Crystal Structures, volume 1, 1963; COD 9008866). The relaxed volume is 4.5% smaller. In the measured cell, the relaxed fractional coordinates put every atom within 0.01 Å of its measured place."], "notes_on_the_results": {"notes": ["Relaxed CuH: space group P6_3mc, 4 atoms in the primitive cell, 7.99 Å³ per atom, 6.71 g/cm³", "Neighbours: Cu has 4 H (3 at 1.73 and 1 at 1.74 Å) and 12 Cu (6 at 2.81 and 6 at 2.85 Å) [CuH₄ tetrahedron]. H has 4 Cu (3 at 1.73 and 1 at 1.74 Å).", "Formation energy: 0.021 eV per atom, from fcc Cu (space group Fm-3m) and H₂ molecules.", "Magnetism: no moments. No lower state with moments came from a search in r²SCAN, or from a start with high spins in r²SCAN0.", "r²SCAN had relaxed the crystal to 7.87 Å³ per atom.", "Band gap (r²SCAN0): 2.38 eV, indirect, from a point near k = (0.24, 0.24, 0) to Γ. The least direct gap is 3.32 eV, at a point near k = (0.33, 0.32, 0). On this structure r²SCAN's gap is 0.76 eV, and its least direct gap is 1.70 eV. Here k is in the reciprocal axes of the conventional cell."]}, "run_times": {"this_calculation": ["r²SCAN single point, 5 runs (4 atoms): from 2 s (320 k-points) to 3 s (1,568 k-points) on 4 vCPUs (AMD EPYC), summing to 14 s.", "r²SCAN relaxation (4 atoms, 726 k-points, 7 steps): 4 s on 4 vCPUs (AMD EPYC).", "r²SCAN0 single point, 3 runs (4 atoms): from 4 s (320 k-points) to 7 s (320 k-points, spin-polarised) on 16 vCPUs (AMD EPYC), summing to 17 s.", "r²SCAN0 single point, 2 runs (4 atoms, 320 k-points): 10 s (spin-polarised) and 12 s on 16 vCPUs (AMD EPYC).", "PBEsol+U single point (4 atoms, 100 k-points, spin-polarised): 2 s on 4 vCPUs (AMD EPYC).", "r²SCAN0 relaxation (4 atoms, 320 k-points, 4 steps): 9 s on 16 vCPUs (AMD EPYC).", "r²SCAN single point with band energies, 5 runs (4 atoms, 847 k-points): from 2 s (bands at 26 k-points) to 3 s (bands at 14 k-points) on 4 vCPUs (AMD EPYC), summing to 13 s.", "r²SCAN0 single point with band energies (4 atoms, 600 k-points, bands at 3 k-points): 9 s on 16 vCPUs (AMD EPYC).", "Together these used 17 vCPU-minutes."]}}